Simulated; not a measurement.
{"formula": "Sc2InAl", "space_group": "I4/mmm", "property": "magnetic ground state among collinear orders", "method": {"name": "r²SCAN", "program": "dft", "known_error": "On metals with no moment on V to Ni or in an f shell in our tests, it told rightly whether a magnet has a net moment or is an antiferromagnet in 4 of 7, gave moments to 7 of 18 that have no magnetic order, and made weak magnets' moments several times too large. Its competing phases and elements may have used any of our builds. Put on one zero, their energies agreed within 0.13 meV per atom in nine of ten, but about one magnetic run in fifty ended in another state."}, "notes": ["The moments are spins alone, and a site's is that within a sphere whose radius is about 0.4 of its atom's shortest bond.", "r²SCAN can give a metal moments that are too large, or that the real one lacks, and can choose the wrong order."], "caution": "Some of these results are doubtful; see the notes after them.", "values": {"magnetic_order": "antiferromagnetic", "kind_of_order_is_decided_in_this_method": true, "net_moment_μB_per_formula_unit": 0.0, "site_moments_μB": {"Sc": [0.33, -0.33]}, "list_of_orders": [{"order": "the ground state's order (spins opposed in none of the Sc–Sc pairs at 3.13 Å and all at 4.25 Å)", "energy_meV_per_magnetic_atom": -5.0}, {"order": "parallel spins", "energy_meV_per_magnetic_atom": 0}, {"order": "spins opposed in half of the Sc–Sc pairs at 3.13 Å and none at 4.25 Å", "energy_meV_per_magnetic_atom": 13.1}, {"order": "spins opposed in half of the Sc–Sc pairs at 3.13 Å and all at 4.25 Å (0.2 μB on Sc)", "energy_meV_per_magnetic_atom": 18.0}]}, "structure": {"cell": {"a": 4.406, "c": 8.566}, "sites": [["Sc", "4d", 0, 0.5, 0.25], ["In", "2a", 0, 0, 0], ["Al", "2b", 0, 0, 0.5]], "relaxed_in": "r²SCAN", "starting_structure": "a calculated one from the Alexandria database"}, "ground_state": {"method": "r²SCAN", "program": "dft", "energy_above_hull_meV_per_atom": 17}, "notes_on_the_results": {"notes": ["By their coarse meshes of k-points, the list's energies can be several meV off.", "Another structure of this formula, one from Alexandria in space group P4/mmm, lies 8 meV per atom below the crystal.", "Spins are parallel out to 3.12 Å, and opposed in all of the Sc–Sc pairs at 4.28 Å and in none at 4.41 Å. The spins form alternating (001) layers, 4.3 Å apart.", "This is the lowest state found from nine collinear starts. The list's distances and energies, per Sc, are from rougher runs with fewer k-points, on the structure relaxed from parallel spins. With the two compared states relaxed and with the full k-points, this state lies 4.8 meV per Sc below parallel spins. The list leaves out further states, from +28 up."]}}